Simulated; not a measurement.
{"formula": "Ba2Ag4Sn5", "space_group": "Immm", "property": "Mössbauer parameters", "of": {"nucleus": "119Sn"}, "method": {"name": "r²SCAN", "program": "dft", "known_error": "In our tests its isomer shifts missed 27 measured ones by 0.12 mm/s on average, and its splittings were typically a quarter off, and too large for tin(II)."}, "notes": ["The parameters are for atoms at rest. Velocities are for the γ ray of 23.87 keV. The splitting has the sign of eQVzz, for the excited level's tabulated quadrupole moment Q of −132 mb (Stone, IAEA, INDC(NDS)-0833, 2021). A site's number counts its element's sites in the structure's order.", "The isomer shift is against CaSnO₃ or SnO₂, from the density at the nucleus by a straight line that is fitted to the measured shifts of 27 sites. How well it ranks similar crystals hasn't been tested.", "Spin–orbit coupling is left out, which can move the gradients at and beside Sn. In our tests it moved some heavy elements' by next to nothing, and Bi's in Bi₂Se₃ by over half."], "structure": {"cell": {"a": 6.388, "b": 9.318, "c": 10.004}, "sites": [["Ba", "4g", 0, 0.2328, 0], ["Ag", "8l", 0, 0.2427, 0.3504], ["Sn", "2b", 0, 0.5, 0.5], ["Sn", "8m", 0.2484, 0, 0.2781]], "relaxed_in": "r²SCAN", "starting_structure": "a calculated one from the Alexandria database"}, "values": {"sites": {"Sn1": {"isomer_shift_mm_per_s": 1.95, "quadrupole_splitting_mm_per_s": -0.99, "Vzz_1e21_V_per_m2": 10.9, "asymmetry": 0.79, "Vzz_axis": "along c"}, "Sn2": {"isomer_shift_mm_per_s": 2.35, "quadrupole_splitting_mm_per_s": -1.13, "Vzz_1e21_V_per_m2": 13.0, "asymmetry": 0.57, "Vzz_axis": "at 53° to its shortest bond (to Ag)"}}, "mean_isomer_shift_mm_per_s": 2.27}, "ground_state": {"method": "r²SCAN", "program": "dft", "energy_above_hull_meV_per_atom": 117, "magnetic_order": "none"}, "notes_on_the_results": {"notes": ["By Löwdin's projections, Sn1's valence shell holds 1.45 s and 2.94 p electrons, of which the p orbital along the axis of Vzz holds 0.84 electrons, and the two across it 1.05 each on average; Sn2's valence shell holds 1.56 s and 2.80 p electrons, of which the p orbital along the axis of Vzz holds 0.79 electrons, and the two across it 1.00 each on average. These counts move charge from anions to cations, so they compare only between sites with like neighbours, and to about 0.03 electron. In our tests such counts followed large changes of a gradient, but not always those of about 10%. In a few test crystals an s electron was worth about +3.6 mm/s of shift, and a p electron −0.4."]}, "run_times": {"this_property": ["r²SCAN single point with electric field gradients, 2 runs (11 atoms): 7 s (320 k-points) and 13 s (640 k-points) on 16 vCPUs (AMD EPYC).", "r²SCAN single point (11 atoms, 288 k-points): 87 s on 4 vCPUs (Intel Xeon).", "Together these used 11 vCPU-minutes."]}}